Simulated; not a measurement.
{"series": "H beside F on the N site of GaN in a stack of SiO₂ on the polar faces of GaN, by its depth at interface 1, the Ga face, (0001), of GaN under SiO₂", "what_changes": "its depth, and with it the local bonds and strain, which differ from site to site", "about": "These values are gathered from the members' own records, and the series may have further members that aren't given here. A pair of members is compared in the methods that have both. The methods disagree on it if two put it in opposite orders, each by more than any stated margin, and it's otherwise too close to tell if one is within that margin. Signs are counted likewise. A percentage is null where the mean size is within the margin. Agreement between methods doesn't show that they're right.", "quantities": [{"quantity": "the binding energy against the free atoms or radicals, in eV, with the Fermi level at mid-gap in GaN", "methods_and_checks": ["Plane-wave PAW DFT, with waves that fade out about a cutoff of 510 eV and end at 561, the one k-point (¼, ¼, ¼) and 0.01 eV of Gaussian smearing. The meta-GGA r²SCAN and the screened hybrid HSE06 each relaxed all the atoms, at a fixed lattice. The learned potential PET-MAD proposed the forms. Each defect is in its lowest held charge, and a group such as OH is whole unless a note says otherwise. A layer's band edges are calculated apart, in the same functional on a k-mesh, and lined up by the potential at its inner atoms. They are the bulk material's, and lack a thin layer's confinement, though a monolayer's are those of the lone sheet. A crystal's have r²SCAN's shift from spin–orbit coupling, which nothing else has, and a glass's lie in the tails of its bands. Against 10 measured activation energies of H₂'s reaction with dangling bonds and of the H's loss, with zero-point terms, HSE06 was 0.35 eV off on average (16% of their size). That missed our marks, but beat predicting no change between like cases. The others' mean misses were: HISS 0.36 eV (17%), r²SCAN 0.39 eV (18%). At the Si and Ge of a channel, its barriers counted from H₂ in the gas were on average 0.33 eV too low (21%), and its energies to free an H atom 0.48 eV too high (18%). Some of the measured barriers count from H₂ dissolved in the oxide, which could move that first error by 0.1 eV (6%) either way. Those are all in Si, SiGe, SiC or SiO₂, and no other material's, passivant's or step's energy was checked. r²SCAN's anharmonic X–H stretches were on average 2.6% from 12 measured ones, some of them on free surfaces. That failed our check, as it did no better between like cases than predicting no change. Against 10 measured levels of dangling bonds at Si and SiC under SiO₂, HSE06 was 0.58 eV off on average (28% of the gap). That failed our check, as it did no better between like cases than predicting no change. On Si its +1/0 levels were on average 0.31 eV too low (28%), and its 0/−1 levels 0.13 eV too high (12%). On SiC those of a C adatom over a second-layer C, which may not be the measured centre, were 2.01 eV too high (62%). On the hollow site, which was tried afterwards, its +1/0 level was 0.43 eV too low (13%), and its 0/−1 level 0.92 eV too high (28%). Against 46 measured levels of main-group defects in bulk crystals, placed in the middle of such stacks' channels, HSE06 gave a value for 43, and was 0.13 eV off on average (7% of the gap). That missed our marks, but beat predicting no change between like cases. Against 24 measured levels of transition metals placed likewise, HSE06 was 0.18 eV off on average (13% of the gap). That passed our check. Against 9 measured levels in insulators, which are less surely assigned, HSE06 gave a value for 7, and was 0.54 eV off on average (8% of the insulator's calculated gap), mostly too low. That missed our marks, but beat predicting no change between like cases. Against 36 measured valence offsets at insulators, HSE06 was 0.73 eV off on average (36% of their size), mostly too low. That missed our marks, but beat predicting no change between like cases. HSE06's isotropic hyperfine couplings were a median of 22% from 9 measured ones. That missed our marks, but beat predicting no change between like cases. For SiO₂ on the polar faces of GaN, the HSE06 barrier for holes from GaN into amorphous SiO₂, at its (0001) face, is 1.16 eV (53%) under the median of 4 laboratories' measurements, which span 1.4 eV. For SiO₂ on the polar faces of GaN, the HSE06 barrier for holes from GaN into amorphous SiO₂, at its (000-1) face, is 1.60 eV (60%) under the median of 2 laboratories' measurements, which span 1.1 eV. For SiO₂ on the polar faces of GaN, the HSE06 barrier for electrons from GaN into amorphous SiO₂, at its (0001) face, is 0.31 eV (11%) over one laboratory's measurement. For SiO₂ on the polar faces of GaN, the HSE06 barrier for electrons from GaN into amorphous SiO₂, at its (000-1) face, is 1.10 eV (52%) over one laboratory's measurement."], "members": [{"member": "at a depth of 0.2 Å (N133, which was bonded to four Ga)", "note": "At mid-gap HSE06 has the charge +2 when bare, and +1 with the passivant. Bare: In HSE06 these atoms have left their sites in the clean stack, by up to 2.7 Å: in charge −2, Ga149. The energies and levels of such a charge include that rearrangement. With the passivant: In HSE06 these atoms have left their sites in the clean stack, by up to 4.2 Å: in charge +4, +3, +2, +1 and −1, Ga149. The energies and levels of such a charge include that rearrangement. With the passivant: In HSE06's charge +3 one of the stack's own H atoms has left its bond (Ga141–H155), which makes another defect. Its energy and levels include that reaction.", "HSE06": 3.22, "HISS": 3.25, "r²SCAN": 3.4}, {"member": "at a depth of 3.2 Å (N101, which was bonded to four Ga)", "note": "At mid-gap HSE06 has the charge +2 when bare, and +1 with the passivant. With the passivant: In charge +2 the atoms ended in different forms in HSE06 and r²SCAN, so part of their difference is one of structure.", "HSE06": 1.7, "HISS": 1.73, "r²SCAN": 1.96}, {"member": "at a depth of 7.1 Å (N68, which was bonded to four Ga)", "note": "At mid-gap HSE06 has the charge +2 when bare, and +1 with the passivant. ", "HSE06": 1.44, "HISS": 1.5, "r²SCAN": 1.71}], "agreement": {"margin": 0.05, "all methods": {"on_each_member's_sign": {"agree": 3, "disagree": 0}, "on_each_pair's_order": {"agree": 3, "disagree": 0}}, "HISS against HSE06": {"on_each_member's_sign": {"agree": 3, "disagree": 0}, "on_each_pair's_order": {"agree": 3, "disagree": 0}, "mean_difference": 0.04, "mean_absolute_difference_as_percent_of_the_mean_size": 1.9, "mean_absolute_difference_in_changes_between_members_as_percent_of_their_mean_size": 1.7}, "r²SCAN against HSE06": {"on_each_member's_sign": {"agree": 3, "disagree": 0}, "on_each_pair's_order": {"agree": 3, "disagree": 0}, "mean_difference": 0.237, "mean_absolute_difference_as_percent_of_the_mean_size": 11.2, "mean_absolute_difference_in_changes_between_members_as_percent_of_their_mean_size": 5.1}}}, {"quantity": "the energy that passivation takes up, in eV, with atoms exchanged with their elements and the Fermi level at mid-gap in GaN", "methods_and_checks": ["Plane-wave PAW DFT, with waves that fade out about a cutoff of 510 eV and end at 561, the one k-point (¼, ¼, ¼) and 0.01 eV of Gaussian smearing. The meta-GGA r²SCAN and the screened hybrid HSE06 each relaxed all the atoms, at a fixed lattice. The learned potential PET-MAD proposed the forms. Each defect is in its lowest held charge, and a group such as OH is whole unless a note says otherwise. A layer's band edges are calculated apart, in the same functional on a k-mesh, and lined up by the potential at its inner atoms. They are the bulk material's, and lack a thin layer's confinement, though a monolayer's are those of the lone sheet. A crystal's have r²SCAN's shift from spin–orbit coupling, which nothing else has, and a glass's lie in the tails of its bands. Against 10 measured activation energies of H₂'s reaction with dangling bonds and of the H's loss, with zero-point terms, HSE06 was 0.35 eV off on average (16% of their size). That missed our marks, but beat predicting no change between like cases. The others' mean misses were: HISS 0.36 eV (17%), r²SCAN 0.39 eV (18%). At the Si and Ge of a channel, its barriers counted from H₂ in the gas were on average 0.33 eV too low (21%), and its energies to free an H atom 0.48 eV too high (18%). Some of the measured barriers count from H₂ dissolved in the oxide, which could move that first error by 0.1 eV (6%) either way. Those are all in Si, SiGe, SiC or SiO₂, and no other material's, passivant's or step's energy was checked. r²SCAN's anharmonic X–H stretches were on average 2.6% from 12 measured ones, some of them on free surfaces. That failed our check, as it did no better between like cases than predicting no change. Against 10 measured levels of dangling bonds at Si and SiC under SiO₂, HSE06 was 0.58 eV off on average (28% of the gap). That failed our check, as it did no better between like cases than predicting no change. On Si its +1/0 levels were on average 0.31 eV too low (28%), and its 0/−1 levels 0.13 eV too high (12%). On SiC those of a C adatom over a second-layer C, which may not be the measured centre, were 2.01 eV too high (62%). On the hollow site, which was tried afterwards, its +1/0 level was 0.43 eV too low (13%), and its 0/−1 level 0.92 eV too high (28%). Against 46 measured levels of main-group defects in bulk crystals, placed in the middle of such stacks' channels, HSE06 gave a value for 43, and was 0.13 eV off on average (7% of the gap). That missed our marks, but beat predicting no change between like cases. Against 24 measured levels of transition metals placed likewise, HSE06 was 0.18 eV off on average (13% of the gap). That passed our check. Against 9 measured levels in insulators, which are less surely assigned, HSE06 gave a value for 7, and was 0.54 eV off on average (8% of the insulator's calculated gap), mostly too low. That missed our marks, but beat predicting no change between like cases. Against 36 measured valence offsets at insulators, HSE06 was 0.73 eV off on average (36% of their size), mostly too low. That missed our marks, but beat predicting no change between like cases. HSE06's isotropic hyperfine couplings were a median of 22% from 9 measured ones. That missed our marks, but beat predicting no change between like cases. For SiO₂ on the polar faces of GaN, the HSE06 barrier for holes from GaN into amorphous SiO₂, at its (0001) face, is 1.16 eV (53%) under the median of 4 laboratories' measurements, which span 1.4 eV. For SiO₂ on the polar faces of GaN, the HSE06 barrier for holes from GaN into amorphous SiO₂, at its (000-1) face, is 1.60 eV (60%) under the median of 2 laboratories' measurements, which span 1.1 eV. For SiO₂ on the polar faces of GaN, the HSE06 barrier for electrons from GaN into amorphous SiO₂, at its (0001) face, is 0.31 eV (11%) over one laboratory's measurement. For SiO₂ on the polar faces of GaN, the HSE06 barrier for electrons from GaN into amorphous SiO₂, at its (000-1) face, is 1.10 eV (52%) over one laboratory's measurement."], "members": [{"member": "at a depth of 0.2 Å (N133, which was bonded to four Ga)", "note": "At mid-gap HSE06 has the charge +2 when bare, and +1 with the passivant. Bare: In HSE06 these atoms have left their sites in the clean stack, by up to 2.7 Å: in charge −2, Ga149. The energies and levels of such a charge include that rearrangement. With the passivant: In HSE06 these atoms have left their sites in the clean stack, by up to 4.2 Å: in charge +4, +3, +2, +1 and −1, Ga149. The energies and levels of such a charge include that rearrangement. With the passivant: In HSE06's charge +3 one of the stack's own H atoms has left its bond (Ga141–H155), which makes another defect. Its energy and levels include that reaction.", "HSE06": -0.95, "HISS": -0.99, "r²SCAN": -1.07}, {"member": "at a depth of 3.2 Å (N101, which was bonded to four Ga)", "note": "At mid-gap HSE06 has the charge +2 when bare, and +1 with the passivant. With the passivant: In charge +2 the atoms ended in different forms in HSE06 and r²SCAN, so part of their difference is one of structure.", "HSE06": 0.57, "HISS": 0.53, "r²SCAN": 0.38}, {"member": "at a depth of 7.1 Å (N68, which was bonded to four Ga)", "note": "At mid-gap HSE06 has the charge +2 when bare, and +1 with the passivant. ", "HSE06": 0.83, "HISS": 0.77, "r²SCAN": 0.62}], "agreement": {"margin": 0.05, "all methods": {"on_each_member's_sign": {"agree": 3, "disagree": 0}, "on_each_pair's_order": {"agree": 3, "disagree": 0}}, "HISS against HSE06": {"on_each_member's_sign": {"agree": 3, "disagree": 0}, "on_each_pair's_order": {"agree": 3, "disagree": 0}, "mean_difference": -0.0467, "mean_absolute_difference_as_percent_of_the_mean_size": 6.0, "mean_absolute_difference_in_changes_between_members_as_percent_of_their_mean_size": 1.1}, "r²SCAN against HSE06": {"on_each_member's_sign": {"agree": 3, "disagree": 0}, "on_each_pair's_order": {"agree": 3, "disagree": 0}, "mean_difference": -0.173, "mean_absolute_difference_as_percent_of_the_mean_size": 22.1, "mean_absolute_difference_in_changes_between_members_as_percent_of_their_mean_size": 5.1}}}, {"quantity": "the level +3/+2 with the passivant, in eV over the valence edge of GaN"}, {"quantity": "the level +3/+1 with the passivant, in eV over the valence edge of GaN"}, {"quantity": "the level +2/+1 with the passivant, in eV over the valence edge of GaN"}]}